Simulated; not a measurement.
{"series": "Scattering at the faces of Rh (fcc), with one adsorbed S in the cell", "what_changes": "the face", "about": "These values are gathered from the members' own records, and the series may have further members that aren't given here. A pair of members is compared in the methods that have both. The methods disagree on it if two put it in opposite orders, each by more than any stated margin, and it's otherwise too close to tell if one is within that margin. Signs are counted likewise. A percentage is null where the mean size is within the margin. Agreement between methods doesn't show that they're right.", "quantities": [{"quantity": "the defect's cross-section, in Å²", "methods_and_checks": ["Plane-wave PAW DFT in the DFT code gave the probabilities with which the face reflects each Bloch state at the Fermi level of a half-infinite crystal into each other one. Boltzmann's equation then gave what that costs a current along the face, with the crystal's own band velocities and one mean free path for all states. Nothing is fitted. Structures were relaxed in r²SCAN (with rVV10 under a sheet), in cells about 1 nm wide, but for steps and ordered layers. A learned potential first relaxed any defects and roughness, and annealed or melted any cover that was laid at random, which may have ordered. All methods share those structures. Faces and their endings were chosen by their geometry, and not by their energies. drift_lost is 0 for a face that keeps every electron's velocity along it, and 1 for a diffuse one, and it passes 1 where electrons are turned back. One minus it is the specularity that gives a thick film the same resistivity under Fuchs' boundary condition on this crystal's own Fermi surface. That isn't the one that the free-electron formula would fit, nor the share that keeps its wavevector. The added resistivity times the thickness is for one such face on a film that is much thicker than the mean free path, and doesn't depend on that path. Both are means over the current's directions in the face, unless one is named. A point defect's cross-section is the rise in drift_lost over the flat bare face's, times the area for each defect. The atoms are frozen. Left out are roughness on scales beyond the cell, any conduction by surface states or by a covering layer itself, collisions while an electron lingers at the face, and a thin film's own quantised bands. This method missed its lab check. The main method differed from 14 measured rises in resistivity of thin single-crystal films, of 6 elemental metals, by a factor of 1.8 on average (all too low), with a guessed roughness or cover and the other face diffuse. In the one magnet it was over fourfold too low. It differed from 12 measured effects of covering or roughening a face by a factor of 2.0 on average, and on differences between one metal's covers did hardly better than predicting none. Nearly all of those measurements are from one laboratory. No compound has a firm check. Earlier calculations of scattering at faces missed too. For adsorbates in eight small cells, a cutoff of 570 eV, a thicker slab and a denser self-consistent mesh each moved drift_lost by at most 1.5%, four times the summed k-points by at most 3% (but one bare face's by 7%), and a deeper and finer relaxation by at most 6%. Cells 1.5 times as wide moved it by at most 3% for four rough faces and by +13% for an oxidised one, and raised four lone adsorbates' cross-sections by 0 to 23%. A smearing of 0.2 eV can itself change a face's reflections. Quantum wave packets, in tight-binding models fitted to DFT, were run on wide unrelaxed films 4 to 10 nm thick, with a lifetime of 15 fs. Their rise over the bulk's resistivity was the following multiple of this model's for the same finite film: 1.07 to 1.4 for rough Cu(111) and Cu(100), 1.4 to 1.6 for rough Rh(111), 1.6 to 2.4 for rough Mo(100), 0.8 to 0.9 for flat Cu(111), 1.2 to 1.3 for flat Rh(111), and 1.6 to 1.9 for flat Mo(100). On flat Cu(100) they gave a rise of 2 to 4%, where this model gives under 0.5%."], "members": [{"member": "Rh(111)", "note": "It has one in each 100 Å².", "r²SCAN": 15.7, "PBEsol": 15.8, "LAK": 15.6}, {"member": "Rh(100)", "note": "It has one in each 116 Å².", "r²SCAN": 20.0, "PBEsol": 20.6, "LAK": 18.9}], "agreement": {"margin": 1.5, "all methods": {"on_each_member's_sign": {"agree": 2, "disagree": 0}, "on_each_pair's_order": {"agree": 1, "disagree": 0}}, "PBEsol against r²SCAN": {"on_each_member's_sign": {"agree": 2, "disagree": 0}, "on_each_pair's_order": {"agree": 1, "disagree": 0}, "mean_difference": 0.35, "mean_absolute_difference_as_percent_of_the_mean_size": 2.0, "mean_absolute_difference_in_changes_between_members_as_percent_of_their_mean_size": 11.6}, "LAK against r²SCAN": {"on_each_member's_sign": {"agree": 2, "disagree": 0}, "on_each_pair's_order": {"agree": 1, "disagree": 0}, "mean_difference": -0.6, "mean_absolute_difference_as_percent_of_the_mean_size": 3.4, "mean_absolute_difference_in_changes_between_members_as_percent_of_their_mean_size": 23.3}}}, {"quantity": "the rise in resistivity times thickness for one defect on each nm², in µΩ cm nm", "methods_and_checks": ["Plane-wave PAW DFT in the DFT code gave the probabilities with which the face reflects each Bloch state at the Fermi level of a half-infinite crystal into each other one. Boltzmann's equation then gave what that costs a current along the face, with the crystal's own band velocities and one mean free path for all states. Nothing is fitted. Structures were relaxed in r²SCAN (with rVV10 under a sheet), in cells about 1 nm wide, but for steps and ordered layers. A learned potential first relaxed any defects and roughness, and annealed or melted any cover that was laid at random, which may have ordered. All methods share those structures. Faces and their endings were chosen by their geometry, and not by their energies. drift_lost is 0 for a face that keeps every electron's velocity along it, and 1 for a diffuse one, and it passes 1 where electrons are turned back. One minus it is the specularity that gives a thick film the same resistivity under Fuchs' boundary condition on this crystal's own Fermi surface. That isn't the one that the free-electron formula would fit, nor the share that keeps its wavevector. The added resistivity times the thickness is for one such face on a film that is much thicker than the mean free path, and doesn't depend on that path. Both are means over the current's directions in the face, unless one is named. A point defect's cross-section is the rise in drift_lost over the flat bare face's, times the area for each defect. The atoms are frozen. Left out are roughness on scales beyond the cell, any conduction by surface states or by a covering layer itself, collisions while an electron lingers at the face, and a thin film's own quantised bands. This method missed its lab check. The main method differed from 14 measured rises in resistivity of thin single-crystal films, of 6 elemental metals, by a factor of 1.8 on average (all too low), with a guessed roughness or cover and the other face diffuse. In the one magnet it was over fourfold too low. It differed from 12 measured effects of covering or roughening a face by a factor of 2.0 on average, and on differences between one metal's covers did hardly better than predicting none. Nearly all of those measurements are from one laboratory. No compound has a firm check. Earlier calculations of scattering at faces missed too. For adsorbates in eight small cells, a cutoff of 570 eV, a thicker slab and a denser self-consistent mesh each moved drift_lost by at most 1.5%, four times the summed k-points by at most 3% (but one bare face's by 7%), and a deeper and finer relaxation by at most 6%. Cells 1.5 times as wide moved it by at most 3% for four rough faces and by +13% for an oxidised one, and raised four lone adsorbates' cross-sections by 0 to 23%. A smearing of 0.2 eV can itself change a face's reflections. Quantum wave packets, in tight-binding models fitted to DFT, were run on wide unrelaxed films 4 to 10 nm thick, with a lifetime of 15 fs. Their rise over the bulk's resistivity was the following multiple of this model's for the same finite film: 1.07 to 1.4 for rough Cu(111) and Cu(100), 1.4 to 1.6 for rough Rh(111), 1.6 to 2.4 for rough Mo(100), 0.8 to 0.9 for flat Cu(111), 1.2 to 1.3 for flat Rh(111), and 1.6 to 1.9 for flat Mo(100). On flat Cu(100) they gave a rise of 2 to 4%, where this model gives under 0.5%."], "members": [{"member": "Rh(111)", "note": "It has one in each 100 Å².", "r²SCAN": 0.81, "PBEsol": 0.83, "LAK": 0.81}, {"member": "Rh(100)", "note": "It has one in each 116 Å².", "r²SCAN": 1.33, "PBEsol": 1.38, "LAK": 1.25}], "agreement": {"margin": 0.2, "all methods": {"on_each_member's_sign": {"agree": 2, "disagree": 0}, "on_each_pair's_order": {"agree": 1, "disagree": 0}}, "PBEsol against r²SCAN": {"on_each_member's_sign": {"agree": 2, "disagree": 0}, "on_each_pair's_order": {"agree": 1, "disagree": 0}, "mean_difference": 0.035, "mean_absolute_difference_as_percent_of_the_mean_size": 3.3, "mean_absolute_difference_in_changes_between_members_as_percent_of_their_mean_size": 5.8}, "LAK against r²SCAN": {"on_each_member's_sign": {"agree": 2, "disagree": 0}, "on_each_pair's_order": {"agree": 1, "disagree": 0}, "mean_difference": -0.04, "mean_absolute_difference_as_percent_of_the_mean_size": 3.7, "mean_absolute_difference_in_changes_between_members_as_percent_of_their_mean_size": 15.4}}}]}